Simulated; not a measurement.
{"formula": "BeSe", "space_group": "F-43m", "property": "point defect", "of": {"defect": "interstitial Cu"}, "method": {"name": "r²SCAN supercell at one k-point, searched from several starting structures in PBEsol, corrected for its size, and set against HSE06's band edges", "program": "VASP 6.6.1, with our DFT code for the band edges and the permittivity, and pydefect 0.10.1 for the correction", "known_error": "This sort of defect wasn't checked systematically, but donors' levels deeper than 0.1 eV were 0.4 eV from measured ones on average, and anion vacancies' 0.6 eV; formation energies were 0.5 eV off for Schottky and Frenkel pairs, nearly all in halides, and a like calculation of neutral oxygen vacancies was 0.8 eV off."}, "notes": ["Charges from +3 to −1 were calculated, in a supercell of 54 atoms whose images lie 11.0 Å apart. There, at one mean-value k-point, away from Γ, VASP relaxed twelve defect structures with PBEsol, and then, with r²SCAN, the best at each charge that the defect held. A relaxation stops, often at its first step in the second functional, once it is predicted to gain under 4 meV more in the first or 8 meV in the second, and that gain is counted. One that runs out of steps may have up to 50 meV left. The size correction (after Kumagai and Oba) uses a static permittivity of 7.5.", "Only the nearest neighbours are listed, so longer bonds may be left out.", "The remaining notes are on the crystal's structure and ground state.", "The gap in r²SCAN is typically 20 to 30% too narrow, by our tests."], "caution": "Some of these results are doubtful; see the notes after them.", "values": {"stable_charges": null, "transition_levels": null, "formation_energy_with_fermi_level_at_valence_band_top_eV": null, "formation_energy_with_fermi_level_in_mid_gap_eV": null}, "structure": {"cell": {"a": 5.162}, "sites": [["Be", "4a", 0, 0, 0], ["Se", "4c", 0.25, 0.25, 0.25]], "relaxed_in": "r²SCAN", "starting_structure": "a calculated one from the Materials Project"}, "ground_state": {"method": "r²SCAN", "program": "our DFT code", "energy_above_hull_meV_per_atom": 0, "magnetic_order": "none"}, "notes_on_the_results": {"notes": ["The band edges are HSE06's, by our DFT code, 3.5 eV apart. Aligned by the mean electrostatic potential, HSE06's valence-band top lies 0.33 eV below r²SCAN's, and its conduction-band bottom 0.04 eV above r²SCAN's, whose gap is 3.12 eV with the supercell's settings. Unless it is said below, a deep level stays put while those edges move, so its depth changes by that edge's shift.", "The defect's levels aren't settled, since at a charge of −1 the whole cell rearranged. Started from the same rearrangement, the perfect supercell gains nothing that matters in PBEsol, so the rearrangement is the defect's own, and reaches too far for this cell.", "The study goes on without counting those runs of the defect, so none of the numbers below is settled. As the Fermi level rises through the gap, the defect's charge goes from +1 to 0. (+1/0) lies 2.81 eV above the valence-band top and 0.69 eV below the conduction-band bottom: its electron traps itself on a single Cu (one with 4 Be neighbours), though it is at the point of spreading. That comes from the closed shell's own orbital, counted from the band edge, which avoids the self-interaction that spreads such a carrier. This level moves with that edge, so HSE06's shift is no part of its depth. In our tests an electron that spreads this far over its neighbours came out up to 1 eV deeper than in HSE06, where that charge often wasn't stable. A missing state could only deepen the donor level.", "At a charge of +1, it has 4 Be at 2.33 Å and 6 Se at 2.59 to 2.64 Å. At a charge of 0 the defect has the trapped electron. 34% of its orbital is on one Cu. The Cu's 4 bonds to Be, of 2.33 Å, shorten by 0.06 Å.", "Formation energy, not settled: 2.34 eV with the Fermi level in mid-gap (0.60 eV at the valence-band top and 3.40 eV at the conduction-band bottom), under the conditions of growth that favour the defect most, with a chemical potential, counted from the element at 0 K, of 0.00 eV for Cu, in equilibrium with elemental Cu.", "At a charge of 0 the defect can capture a hole from the valence-band top, which frees 2.81 eV. Its luminescence isn't settled, since its levels aren't, so these numbers are only for information. The atoms then move, by 1.1 amu^½ Å in mass-weighted distance, and give 0.29 eV to phonons, so the emission peaks at 2.52 eV. Of that relaxation, 0.09 eV is the correction for the cell's size, mostly for the ions' polarisation beyond it. The motion and its forces are only those within the cell. By the forces that set off that motion, the phonons' mean energy is 62 meV, and so the Huang–Rhys factor is 4.6. That makes the band 0.32 eV wide at half its height in the cold, and 0.35 eV at 300 K. The two states' parabolas cross 5.5 eV up, which is the classical barrier to capture without light. Any error in HSE06's gap passes into these energies.", "At a charge of −1 at least one starting structure didn't settle, or rearranged the whole cell, and is left out. Where Cu has a partly filled d or f shell, its levels are less sure, since r²SCAN misplaces such a shell.", "These further numbers aren't settled. Another state at a charge of −1 isn't counted, since the whole cell rearranged. If it is counted, then by r²SCAN's own states, at +1, 0 and −1, without the trapped one, (+1/−1) lies 0.48 eV below the conduction-band bottom."]}, "run_times": {"this_property": ["Our DFT code, r²SCAN single point (2 atoms, 7×7×7 k-mesh): 6 s on 4 vCPUs (Intel Xeon).", "Our DFT code, HSE06 single point with band energies (2 atoms, 5×5×5 k-mesh, bands at 2 k-points): 7 s on 16 vCPUs (Intel Xeon).", "Our DFT code, r²SCAN single point with band energies (2 atoms, 8×8×8 k-mesh, bands at 4 k-points): 5 s on 4 vCPUs (Intel Xeon).", "Our DFT code, r²SCAN DFPT Γ-point phonons, permittivity and Born charges with their ground state (2 atoms, 7×7×7 k-mesh, 7×7×7 k-mesh for the density and further k-points of its own for the field's response): 4 s on 4 vCPUs (AMD EPYC).", "pydefect, finite-size charge corrections, 18 runs: 1 to 4 s each on 4 vCPUs (AMD EPYC), summing to 41 s.", "Its runs, timed or not, include those on the perfect crystal, and any on an element, but not those behind its hull of competing phases."]}}